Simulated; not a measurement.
{"reaction": "[InH2(NMe2)]2 → 2 InH2(NMe2)", "what": "Splitting the dimer of (dimethylamido)dihydridoindium, in the gas", "ligands": {"NMe2": "dimethylamido"}, "about": "Each species is calculated as one uncharged molecule in vacuum, in its lowest form found, whatever its form in a real solid, liquid or vapour. Molecules are chosen to fill series, and some have never been made.", "series": ["Splitting the dimer of MH2(NMe2), in the gas", "Splitting the dimer of In(NMe2)Z2, in the gas", "Splitting the dimer of InH2Z, in the gas"], "method": {"program": "The DFT code, in Gaussian basis sets, with all electrons and scalar relativity (X2C).", "structures": "Shapes, conformers and spins were searched with the learned potential OrbMol-v2. The lowest few of each spin were then relaxed in PBE0-D3(BJ), which also gave the harmonic vibrations. That used x2c-TZVPPall on C and H, and the energies' basis on other atoms.", "energies": "Single points on those structures, each with a search for lower electronic states, in x2c-TZVPPall (quadruple zeta from K on) with added diffuse functions, and with no counterpoise correction. Open shells are unrestricted, and so is a singlet where that lowers it. Each species has the spin that is lowest in ωB97M-V, which is the main method. ωB97M(2) is a double hybrid.", "CCSD(T)": "On restricted Hartree–Fock orbitals, in x2c-TZVPPall, plus MP2's change on going to x2c-QZVPPall with added diffuse functions. Hf to Hg instead have cc-pwCVTZ-PP and cc-pwCVQZ-PP, with core potentials. The valence is correlated, with any shells just under it, and the rest is frozen. It isn't extrapolated to a complete basis.", "thermal_terms": "An ideal gas at 1 bar, of rigid rotors with PBE0-D3(BJ)'s unscaled harmonic vibrations. The entropy of modes under about 100 cm⁻¹ is damped by Grimme's formula. Only one conformer counts, so entropies and free energies of floppy molecules are rough. All the methods share these terms, and the spin–orbit shift.", "charges_and_bond_orders": "Intrinsic charges and spin populations come from the DFT code's own form of intrinsic atomic orbitals, and bond orders are Wiberg–Mayer indices in similar orbitals.", "spin_orbit_coupling": "Its shift is that of self-consistent two-component PBE0, in a triple-zeta basis with spin–orbit core potentials on heavy atoms. A light degenerate radical has its first-order lowering instead, and a free F, Cl or Br atom has its hydride's shift plus that lowering (an atom's from the DFT code's built-in PBE atom)."}, "check_against_measurements": "This reaction counts as unchecked, as the check had too few cases like it. On 20 measured enthalpies of splitting dimers (halides of Li, Na, K, Al, Ga, In, Sn and Fe, and Al2Me6), ωB97M-V is off by a mean of 5 kJ/mol (3.1%), and passes the marks that were set beforehand.", "check_of_the_search": "Of 139 random reactions that were searched again, with 2.5 times the effort and other random starts, 0 of 263 species and 2 of 32 saddles came out over 4 kJ/mol lower. The largest fall in a barrier was 41 kJ/mol (13%). The reaction enthalpies moved by a mean of 0.1 kJ/mol (0.04%). That leaves out 1 whose repeat hadn't ended.", "products_less_reactants": {"enthalpy_at_298_K_kJ_per_mol": {"ωB97M-V": 202.1, "PBE0-D3(BJ)": 191.9, "r²SCAN-D4": 194.7, "ωB97M(2)": 205.5, "CCSD(T)": 206.9}, "agreement": "The 5 values agree on its sign. They span 15 kJ/mol, or 7% of ωB97M-V's.", "its_parts_kJ_per_mol": {"ωB97M-V electronic energy": 210.1, "spin–orbit shift": -0.2, "PBE0-D3(BJ) zero-point energy": -8.9, "heating to 298 K": 1.2}, "PBE0-D3(BJ)_entropy_at_298_K_J_per_mol_K": 196, "ωB97M-V_Gibbs_energy_at_1_bar_kJ_per_mol": {"298 K": 144, "500 K": 103, "700 K": 64}, "D3(BJ)_dispersion's_part_of_PBE0's_value_kJ_per_mol": 25.1}, "ceilings_on_the_rate": {"method": "A rough ceiling, as no path was searched: the equilibrium constant, times the rate at which the two products would rejoin if every collision of hard spheres 5 Å across did so, and at most kT/h. A barrier to rejoining, a change of spin or the need to line up makes the real rate lower, perhaps by powers of ten. It's the forward rate alone, in the high-pressure limit, so a small molecule at a reactor's pressure can be far slower, and a surface far faster. The rates aren't checked against measurements, and an error of 10 kJ/mol changes one 8-fold at 300 °C. The methods share their entropies, whose error can be tenfold too, and isn't in the spread.", "200 °C": {"log10_of_the_rate_per_s": {"ωB97M-V": -2.6, "PBE0-D3(BJ)": -1.5, "r²SCAN-D4": -1.8, "ωB97M(2)": -3.0, "CCSD(T)": -3.2}, "spread_across_methods_in_powers_of_ten": 1.7, "in_ωB97M-V": {"set_by": "the products' parting", "ΔH_kJ_per_mol": 200, "log10_of_the_prefactor_of_exp(−ΔH/RT)_per_s": 19.4}}, "300 °C": {"log10_of_the_rate_per_s": {"ωB97M-V": 1.2, "PBE0-D3(BJ)": 2.1, "r²SCAN-D4": 1.9, "ωB97M(2)": 0.9, "CCSD(T)": 0.8}, "spread_across_methods_in_powers_of_ten": 1.4, "in_ωB97M-V": {"set_by": "the products' parting", "ΔH_kJ_per_mol": 198, "log10_of_the_prefactor_of_exp(−ΔH/RT)_per_s": 19.3}}, "400 °C": {"log10_of_the_rate_per_s": {"ωB97M-V": 3.9, "PBE0-D3(BJ)": 4.7, "r²SCAN-D4": 4.5, "ωB97M(2)": 3.6, "CCSD(T)": 3.5}, "spread_across_methods_in_powers_of_ten": 1.2, "in_ωB97M-V": {"set_by": "the products' parting", "ΔH_kJ_per_mol": 197, "log10_of_the_prefactor_of_exp(−ΔH/RT)_per_s": 19.2}}}, "species": [{"species": "[InH2(NMe2)]2", "name": "(dimethylamido)dihydridoindium dimer", "formula": "C4H16In2N2", "spin": "singlet", "starts_relaxed": {"by the learned potential": 64, "by DFT, until clearly higher": 2}, "in_PBE0-D3(BJ)": {"bonds_to_the_centre": [{"ligand": "H", "count": 4, "distances_Å": {"In–H": 1.723}, "bond_order": 0.93, "relaxed_force_constant_N_per_m": 188, "ligand's_intrinsic_charge_e": -0.18}, {"ligand": "NMe2", "count": 2, "binds": "bridging", "distances_Å": {"In–N": [2.23, 2.231]}, "sum_of_those_bonds'_orders": 1.03, "ligand's_intrinsic_charge_e": -0.28}], "angles_degrees": {"H–In–H": [131], "H–In–N": [107, 108], "N–In–N": [86]}, "distance_between_the_centres_Å": 3.261, "bond_order_between_the_centres": 0.04, "centre's_charge_e": {"intrinsic": 0.64, "Bader": 1.28}, "dipole_moment_D": 0.21, "highest_filled_level_eV": -6.87, "orbital_gap_eV": 6.31, "zero_point_energy_kJ_per_mol": 498.8, "entropy_at_298_K_J_per_mol_K": 481, "strongest_harmonic_infrared_bands_[cm⁻¹,km/mol]": [[460, 233], [572, 642], [1798, 225], [1814, 494], [2992, 316]], "atoms_Å": "In 0.000 0.000 0.000; H -0.740 -0.376 1.510; H 0.359 1.518 -0.733; C -1.371 -0.555 -2.737; N -0.928 -1.295 -1.561; C -2.027 -2.107 -1.048; H -0.560 0.057 -3.134; H -2.212 0.109 -2.500; H -1.705 -1.232 -3.535; H -2.377 -2.827 -1.798; H -2.885 -1.485 -0.763; H -1.713 -2.668 -0.167; In 0.935 -2.473 -1.909; H 1.650 -1.894 -3.366; H 0.660 -4.079 -1.347; C 3.003 -0.555 -0.595; N 1.802 -1.295 -0.224; C 2.071 -2.106 0.959; H 2.819 0.057 -1.478; H 3.838 -1.232 -0.820; H 3.332 0.109 0.215; H 2.373 -1.485 1.812; H 2.877 -2.828 0.777; H 1.182 -2.667 1.253"}}, {"species": "InH2(NMe2)", "name": "(dimethylamido)dihydridoindium", "formula": "C2H8InN", "spin": "singlet", "starts_relaxed": {"by the learned potential": 24, "by DFT, until clearly higher": 1}, "in_PBE0-D3(BJ)": {"bonds_to_the_centre": [{"ligand": "H", "count": 2, "distances_Å": {"In–H": 1.713}, "bond_order": 0.93, "relaxed_force_constant_N_per_m": 195, "ligand's_intrinsic_charge_e": -0.17}, {"ligand": "NMe2", "count": 1, "distances_Å": {"In–N": 2.019}, "bond_order": 0.99, "relaxed_force_constant_N_per_m": 294, "ligand's_intrinsic_charge_e": -0.33}], "angles_degrees": {"H–In–H": [132], "H–In–N": [114]}, "centre's_charge_e": {"intrinsic": 0.67, "Bader": 1.22}, "dipole_moment_D": 0.08, "highest_filled_level_eV": -5.96, "orbital_gap_eV": 4.72, "zero_point_energy_kJ_per_mol": 245.0, "entropy_at_298_K_J_per_mol_K": 339, "strongest_harmonic_infrared_bands_[cm⁻¹,km/mol]": [[518, 86], [1013, 88], [1846, 310], [2962, 267], [2988, 113]], "atoms_Å": "In 0.000 0.000 0.000; H 0.595 0.325 1.573; H -1.587 -0.175 -0.620; C 1.189 -0.495 -2.778; N 1.448 -0.216 -1.391; C 2.854 -0.112 -1.106; H 0.117 -0.569 -2.970; H 1.652 -1.441 -3.097; H 1.592 0.293 -3.434; H 3.390 -1.040 -1.354; H 3.025 0.098 -0.049; H 3.328 0.693 -1.688"}}], "notes_on_the_results": {"remarks": ["The dimer is bridged by 2 NMe2."]}, "run_times": ["search over shapes, conformers and spins, with the learned potential OrbMol-v2, 2 runs (12 to 24 atoms): 51 to 304 s each on 4 vCPUs (AMD EPYC).", "PBE0-D3(BJ) relaxations and vibrations, in the DFT code (24 atoms): 486 s on 16 vCPUs (AMD EPYC).", "single points in four functionals, with PBE0's charges and bond orders, in the DFT code (24 atoms): 168 s on 16 vCPUs (AMD EPYC).", "PBE0-D3(BJ) relaxations and vibrations, in the DFT code (12 atoms): 162 s on 4 vCPUs (AMD EPYC).", "single points in four functionals, with PBE0's charges and bond orders, in the DFT code (12 atoms): 98 s on 4 vCPUs (AMD EPYC).", "PBE0 single points without and with spin–orbit coupling, in the DFT code (24 atoms): 25 s on 8 vCPUs (AMD EPYC).", "CCSD(T) in a triple-zeta basis, and MP2 in a quadruple-zeta one, in the DFT code (24 atoms): 25 s on one H200.", "PBE0 single points without and with spin–orbit coupling, in the DFT code (12 atoms): 9 s on 4 vCPUs (AMD EPYC).", "CCSD(T) in a triple-zeta basis, and MP2 in a quadruple-zeta one, in the DFT code (12 atoms): 45 s on 16 vCPUs (AMD EPYC)."]}